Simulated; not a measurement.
{"formula": "Ti5Te", "space_group": "Cmmm", "property": "orbital make-up of the electronic states", "method": {"name": "r²SCAN, with Löwdin's projections of the states", "program": "our DFT code", "known_error": "In our tests on 61 crystals, our DFT code and VASP agreed within 0.05 eV on a centre and 1 point on a share nine times in ten, but another choice of orbitals often changes a share by 10 to 60% of itself, and typically moves a centre by 0.1 eV, or by 0.3 for an early metal's d and 0.7 for a metal's p."}, "notes": ["Our DFT code projects the states on free atoms' orbitals, made orthogonal by Löwdin's method, and our own script averages over energy, so counts and shares are approximate.", "A shell's centre is the mean energy of the middle 80% of its filled states, over all its element's atoms, and its marks are the means around their 10% and 90% points. Its count includes its share of the bonds, so a formally empty shell has one too.", "Energies are from the Fermi level, and states are counted down to −17 eV. A shell may have gaps between its marks, so its centre is a mean and needn't be a level. Weight in a distant band can pull a mark far out, and the centre too.", "Densities of states are of both spins, and are converged to about 5%, except beside narrow peaks and in dips. Those at the Fermi level are averaged over about 0.1 eV, so beside a steep edge they take in its tail.", "The rest of the states lies in shells that aren't named, such as most elements' outer s, or in no orbital, as between the atoms. Most metals' empty p shells aren't projected on, so their neighbours' counts and shares take in part of that weight.", "These states are calculated without spin–orbit coupling, which would split Te 5p.", "The remaining notes are on the crystal's structure and ground state.", "r²SCAN can give a metal moments that are too large, or that the real one lacks, and can choose the wrong order."], "structure": {"cell": {"a": 4.103, "b": 13.102, "c": 3.983}, "sites": [["Ti", "2a", 0, 0, 0], ["Ti", "4i", 0, 0.3268, 0], ["Ti", "4j", 0, 0.1728, 0.5], ["Te", "2c", 0.5, 0, 0.5]], "relaxed_in": "r²SCAN", "starting_structure": "a calculated one from the Alexandria database"}, "values": {"filled_shells": {"Ti 3d": {"electrons_per_atom": 3.0, "centre_eV": -1.28, "lower_mark_eV": -3.4, "upper_mark_eV": -0.3}, "Te 5s": {"electrons_per_atom": 1.6, "centre_eV": -13.35, "lower_mark_eV": -13.8, "upper_mark_eV": -11.3}, "Te 5p": {"electrons_per_atom": 4.4, "centre_eV": -5.35, "lower_mark_eV": -6.6, "upper_mark_eV": -3.0}}, "states_at_the_fermi_level_per_eV_per_atom": 0.75, "mean_states_per_eV_per_atom_in_ranges_from_the_fermi_level": {"−1.5 to 0 eV": 1.17, "−0.3 to 0 eV": 0.91, "0 to 0.3 eV": 1.0, "0 to 1.5 eV": 1.19}, "shares_at_the_fermi_level_percent": {"Ti 3d": 88, "Te 5p": 1, "the rest": 10}, "states_at_the_fermi_level_per_eV_per_atom_of_its_element": {"Ti 3d": 0.8, "Te 5s": 0.017, "Te 5p": 0.06}}, "ground_state": {"method": "r²SCAN", "program": "our DFT code", "energy_above_hull_meV_per_atom": 75, "magnetic_order": "antiferromagnetic"}, "notes_on_the_results": {"notes": ["Within 1.5 eV of the Fermi level the density of states, per eV and atom and averaged over about 0.1 eV, is highest (2.39) at the upper end of that range. Within 1.5 eV of the Fermi level it is lowest (0.75) at the Fermi level."]}, "run_times": {"this_property": ["Our DFT code, r²SCAN single point with density of states (12 atoms, 294 k-points, 1,440-point k-mesh for the density of states, spin-polarised): 2.1 min on 16 vCPUs (AMD EPYC)."]}}